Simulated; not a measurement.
{"formula": "Hg3SiSe2F6", "space_group": "P-3m1", "property": "band gap", "method": {"name": "HSE06, without phonons or spin–orbit coupling, but for the values that name the coupling", "program": "dft", "known_error": "In our tests on 150 semiconductors to which it gave 1 to 4 eV, HSE06 missed the measured gap by 0.3 eV on average, and was up to about 1 eV too narrow in ionic ones."}, "notes": ["The change that spin–orbit coupling makes to the gap is from HSE06 made self-consistent with it."], "values": {"band_gap_eV": 3.88, "gap_type": "indirect", "valence_top_at": "M", "conduction_bottom_at": "Γ", "least_direct_gap_eV": 4.26, "least_direct_gap_at": "Γ", "band_gap_with_spin_orbit_eV": 3.92, "least_direct_gap_with_spin_orbit_eV": 4.26}, "structure": {"cell": {"a": 7.387, "c": 4.465}, "sites": [["Hg", "3e", 0.5, 0, 0], ["Si", "1b", 0, 0, 0.5], ["Se", "2d", "1/3", "2/3", 0.282], ["F", "6i", 0.109, 0.891, 0.2837]], "relaxed_in": "r²SCAN+rVV10", "starting_structure": "a calculated one, made by putting other elements into a structure from the Materials Project or the Crystallography Open Database and relaxing it with the learned potential PET-OMat"}, "ground_state": {"method": "r²SCAN+rVV10", "program": "dft", "energy_above_hull_meV_per_atom": 84, "band_gap_eV": 3.05, "band_gap_with_spin_orbit_eV": 3.07, "magnetic_order": "none"}, "notes_on_the_results": {"notes": ["The remaining notes are on the crystal's structure and ground state.", "The crystal lies 84 meV per atom above another structure of this formula, one from our own calculations in space group P-3m1 too but with its atoms arranged differently."]}, "run_times": {"this_property": ["HSE06 single point with band energies, 2 runs (12 atoms, 36 k-points): 18 s (bands at 2 k-points) and 37 s (bands at 5 k-points) on 16 vCPUs.", "HSE06+SOC single point with band energies (12 atoms, 36 k-points, bands at 2 k-points): 2.0 min on 16 vCPUs (AMD EPYC).", "Together these used 47 vCPU-minutes."]}}